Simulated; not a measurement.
{"formula": "Li5TaO5", "space_group": "C2/m", "property": "surface energy and band edges", "of": {"face": "(0 1 0)", "termination": "Li5TaO5, with Li5TaO5 at 2.00 Å beneath it as cut"}, "method": {"name": "r²SCAN on a slab, with HSE06 for the band edges that are marked so", "program": "dft", "known_error": "In our tests on ten faces, ionisation energies were on average 0.4 eV off in HSE06 and 0.8 in r²SCAN, and up to 1.1 and 1.7 too low (MgO), and seven faces' affinities 0.3 and 0.4 eV off on average, and up to 0.9 and 1.2; the surface energy is untested."}, "notes": ["The band edges are the crystal's own, and leave out the face's states in the gap.", "The cut breaks 15.0 Li–O (2.04 to 2.07 Å) and 3.8 Ta–O (2.00 Å) bonds per nm², for the two new faces together.", "The slab is bare and stoichiometric. A learned potential (PET-OMat) chose its cut and starting positions, from which r²SCAN relaxed it, with its middle held. A reconstruction may have been missed.", "The values leave out spin–orbit coupling.", "The remaining notes are on the crystal's structure and ground state.", "In a wide-gap oxide of Ti, V, Nb, Ta, Mo or W, the gap in r²SCAN is typically 0 to 15% below the measured edge of absorption, by our tests."], "caution": "The crystal's structure or ground state is in some doubt; see the notes after the results.", "structure": {"cell": {"a": 9.709, "b": 3.993, "c": 5.794, "beta": 108.64}, "sites": [["Li", "2a", 0, 0, 0], ["Li", "4i", 0.2856, 0, 0.1535], ["Li", "4i", 0.3081, 0, 0.6393], ["Ta", "2c", 0, 0, 0.5], ["O", "2d", 0, 0.5, 0.5], ["O", "4i", 0.1459, 0, 0.3265], ["O", "4i", 0.1569, 0, 0.8177]], "relaxed_in": "r²SCAN", "starting_structure": "a calculated one from the Materials Project", "slab": {"atoms": 99, "thickness_A": 18.0, "surface_cell": {"a": 5.79, "b": 9.59, "gamma": 106.3}}}, "values": {"surface_energy_J_per_m2": 0.77, "ionisation_energy_eV": 5.8, "electron_affinity_eV": 1.47, "ionisation_energy_hse06_eV": 6.53, "electron_affinity_hse06_eV": 1.13, "gap_at_face_eV": 4.18, "filled_surface_states_above_valence_top_eV": 0.15, "tensile_surface_stress_averaged_over_directions_N_per_m": 1.8, "outer_atoms_move_out_from_slab_middle_A": {"Li": {"least": -0.04, "greatest": 0.38}, "Ta": -0.15, "O": {"least": 0.01, "greatest": 0.2}}}, "ground_state": {"method": "r²SCAN", "program": "dft", "energy_above_hull_meV_per_atom": 4, "magnetic_order": "none"}, "notes_on_the_results": {"notes": ["The remaining notes are on the crystal's structure and ground state.", "Learned potentials relaxed some other structures of this formula and put them higher, and DFT didn't calculate them, so one may still be lower."]}, "run_times": {"this_property": ["The learned potential PET-OMat, first guess at the structure, which DFT may not use (11 atoms): 9 s on 4 vCPUs (AMD EPYC).", "The learned potential PET-OMat, screening and relaxations of candidate slabs, 3 runs (at most 128 atoms): from 1.7 min (1 face) to 8.6 min (15 faces) on 16 vCPUs (AMD EPYC), summing to 13 min.", "r²SCAN relaxation in a fixed cell, 6 runs (cell with vacuum): from 15 s (44 atoms, 12 k-points, 5 steps) to 46 s (110 atoms, 6 k-points, 11 steps) on 16 vCPUs (AMD EPYC), summing to 2.5 min.", "r²SCAN single point, 8 runs (cell with vacuum): from 9 s (44 atoms, 12 k-points) to 35 s (110 atoms, 12 k-points) on 16 vCPUs (AMD EPYC), summing to 2.2 min.", "r²SCAN single point, 4 runs: from 10 s (11 atoms, 156 k-points) to 18 s (44 atoms, 6 k-points, cell with vacuum) on 4 vCPUs (AMD EPYC), summing to 52 s.", "r²SCAN single point with band energies, 3 runs (12 k-points, cell with vacuum): from 31 s (66 atoms, bands at 29 k-points) to 70 s (110 atoms, bands at 20 k-points) on 16 vCPUs (AMD EPYC), summing to 2.5 min.", "r²SCAN single point with band energies, 2 runs (11 atoms, bands at 1 k-point): 5 s (50 k-points) and 5 s (72 k-points) on 4 vCPUs (AMD EPYC).", "HSE06 single point with band energies (11 atoms, 50 k-points, bands at 5 k-points): 11 s on 16 vCPUs (AMD EPYC).", "HSE06 single point, 3 runs (cell with vacuum): from 3.9 min (44 atoms, 6 k-points) to 11 min (66 atoms, 4 k-points) on 16 vCPUs (AMD EPYC), summing to 22 min.", "Together these used 11 vCPU-hours.", "These runs were for 3 cuts of its faces together."]}}